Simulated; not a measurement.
{"formula": "Sr2MnGaO5", "space_group": "Fmmm", "property": "altermagnetism and spin splitting", "method": {"name": "r²SCAN+U (U = 1.7 eV on Mn)", "program": "dft", "known_error": "Its classing of a given order agreed with a second analysis for all 137 antiferromagnets in our tests, and r²SCAN overstated the largest splitting by 40% in the one metal that we set against photoemission (Yang et al., arXiv:2405.12575)."}, "notes": ["The remaining notes are on the crystal's structure and ground state.", "The crystal lies 21 meV per atom above another structure of this formula, a measured one (COD 1525541) in space group Ima2.", "In our tests on oxides, the gap in r²SCAN with a U missed measured ones by 0.5 eV on average, and was about as often too wide as too narrow.", "r²SCAN+U can choose the wrong magnetic order, or give one to a crystal that really has none."], "values": {"is_altermagnet": true, "largest_spin_moment_within_a_sphere_μB": 3.24, "wave_type": "d", "mean_splitting_in_the_top_1_eV_of_filled_states_eV": 0.019, "mean_splitting_in_the_bottom_1_eV_of_empty_states_eV": 0.0, "largest_splitting_in_those_filled_states_eV": 0.125, "is_clearly_below_other_sorts_of_order": true, "best_other_order_less_best_altermagnet_meV_per_magnetic_atom": 2.6}, "measured": ["Measured on Sr2MnGaO5 (Ima2): ordered moment 3.16 μB (for Mn, neutron powder diffraction)."], "structure": {"cell": {"a": 7.605, "b": 7.694, "c": 16.49}, "sites": [["Sr", "16m", 0, 0.2384, 0.1385], ["Mn", "8d", 0.25, 0, 0.25], ["Ga", "8g", 0.3174, 0, 0], ["O", "8f", 0.25, 0.25, 0.25], ["O", "8h", 0, 0.3276, 0], ["O", "8i", 0, 0, 0.2547], ["O", "16n", 0.2301, 0, 0.1037]], "relaxed_in": "r²SCAN+U (U = 1.7 eV on Mn)", "starting_structure": "a calculated one from the Materials Project"}, "ground_state": {"method": "r²SCAN+U", "program": "dft", "energy_above_hull_meV_per_atom": 21, "magnetic_order": "antiferromagnetic"}, "notes_on_the_results": {"notes": ["In the calculated order, spins are opposed in all of the Mn–Mn pairs at 3.80 Å and in all at 3.85 Å. The real crystal's pattern can be another.", "It is an altermagnet, of d-wave type. No translation or inversion takes one spin's atoms to the other's, but a twofold rotation does. So the two spins' bands are split, with a sign that changes across two surfaces through Γ. Of the orders that were searched, the best that isn't an altermagnet lies 2.9 meV per Mn higher. That compares the best order of each sort on the structure and k-points of the search's rougher runs, and so leaves out what each gains by relaxing. The two oppose about the same shares of the near pairs of spins, so a list of orders by those shares may show them as one. An order that alternates from cell to cell is no altermagnet. For each of the 4 distinct ways to double the cell, the one that is most like this order was also run, with no atom moved from this order's own relaxed structure. The lowest of those, which alternates across the (001) planes, lies 2.6 meV per Mn higher. The energy that is given for the best other order counts the lowest of the doubled cells too.", "The splittings leave out spin–orbit coupling, and are between each band and the same band of the other spin at its k-point. A mean splitting is over a mesh of 1,009 k-points that is skewed to keep off the planes where symmetry allows no splitting. The largest splitting found in the top 1 eV of the filled states is 0.13 eV, between −0.13 and 0.00 eV from the valence top, at the zone-boundary point k = (0.5, 0.5, 0.5). Bands are paired in order of energy, which understates a splitting where they cross. Here k is in the reciprocal axes of the conventional cell.", "The remaining notes are on the crystal's structure and ground state.", "The crystal's relaxation began in space group C2/m with 18 atoms in the primitive cell, and ended within 0.03 Å of the higher symmetry of space group Fmmm."]}, "run_times": {"this_property": ["r²SCAN+U single point with band energies (18 atoms, 147 k-points, bands at 504 k-points, spin-polarised): 1.9 min on 16 vCPUs (AMD EPYC).", "r²SCAN+U single point, 5 runs (spin-polarised): from 11 s (18 atoms, 72 k-points) to 42 s (36 atoms, 36 k-points) on 16 vCPUs (AMD EPYC), summing to 2.0 min.", "Together these used 62 vCPU-minutes."]}}